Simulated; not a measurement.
{"series": "Guests making the same hops into vacancies of amorphous Pd₈₀Si₂₀, in which only the guest changes", "guest": "Re", "host": "amorphous Pd₈₀Si₂₀", "what": "One Re atom on a site of Pd, hopping into a vacancy of that site's element beside it. A real glass needn't diffuse by vacancies, which can close up, above all when it's warm.", "method": "Plane-wave PAW DFT in our DFT code, in neutral cells at the host's own lattice, with a Gaussian smearing of 0.1 eV and no vibrational terms. r²SCAN relaxed the atoms to about 0.025 eV/Å, and ran climbing-image elastic bands to 0.06, at the one k-point (¼, ¼, ¼) and without the program's default test that a top has only one unstable direction. Its energies are single points with a search for lower electronic states, on a shifted 2×2×2 mesh, with a smooth cutoff centred on 510 eV, and are extrapolated to no smearing. PBEsol and RPBE have the same structures, scaled to the host's volume in that functional, with no relaxation or search of their own, so a very low barrier can come out negative. They start from r²SCAN's state, or for a foreign guest from V to Ni afresh, with a moment on it.", "search": "The learned potential PET-MAD-S 1.6 tried 24 random vacancies, each with up to three of its nearest like atoms. 17 stayed open at both ends of a hop with a barrier, and each took its easiest such hop. r²SCAN ran 12 of them for the host's own atom, and these are among those that it confirmed. So they aren't a fair sample of all its sites, and probably favour that atom over a guest. A guest starts from that atom's band. The potential also relaxed three bowed paths for it, and r²SCAN ran the lowest that went another way, if that was about as low. Other neighbours' hops, and the vacancy's way back round the guest, weren't tried.", "definitions": "The substitution energy is that of exchanging a host atom for the guest, with both elements as reservoirs. It and the binding count from any lower state to which the host relaxed once its atom was put back (host_settled_by_eV). A vacancy's formation energy is against its own element too. The binding is positive where the guest makes the vacancy cheaper to form. The barrier is the path's top over its start. The activation over the host's own atom is the guest's barrier, less that atom's on the same hop and less the binding. An element's reference is its crystal, relaxed in each functional: hexagonal close-packed Re; face-centred cubic Pd (μB an atom: 0.4 in r²SCAN, 0.2 in PBEsol, 0.4 in RPBE, though the real metal is no magnet). A rate is (kT/h) exp(−barrier/kT), with that prefactor assumed, for a guest that is already at the start. It ignores the hop back, and so is no rate of diffusion. Neighbours lie within 0.45 Å of the sum of the two covalent radii. Charges and volumes are Bader's, and are null where the program warned of unstable basins at or beside the guest, and for Be, whose charges proved erratic. Moments are Hirshfeld's, and in a host that is otherwise no magnet a small one on the cell alone may be an artefact. atoms_near lists those within 3.6 Å of the guest, by their x, y and z from it in Å. band is at the one k-point, and gives each image's distance of the guest from its start in Å, and its energy in eV. Of the other bands, an unfinished one was usually stopped as too high, so its top is no saddle, and one to no well ends under 0.05 eV below its top. band's_warnings are the program's own codes. estimated_change_at_a_relaxed_volume_eV comes from the pressures and the bulk modulus, and isn't included in any value.", "lab_check": "This missed its check. In 16 cases in Pd–Cu–Si and Fe–Ni–B glasses, changes between guests in the main method's mean activation over the host's own atom were set against those in measured activation energies of diffusion (as tabulated by Faupel et al., Rev. Mod. Phys., 2003). They were off by a mean of 0.92 eV, or 105% of their measured size, and 20 of the 45 over 0.3 eV had the right sign. No barrier, binding, substitution energy or vacancy's energy was checked by itself.", "known_errors": "Sites differ, and one guest's barriers in one host scatter by a median 60% of their mean. A missed path leaves a barrier too high. Twice as many bowed paths from another seed moved 48 barriers by a mean of 0.000 eV (0.0% of their mean size). Going from the one k-point to the mesh moved 1309 barriers of voids and vacancies by a mean of 0.05 eV (5% of their mean size), and a 3×3×3 mesh then moved 16 voids' barriers by a mean of 0.02 eV (1% of their mean size). VASP's r²SCAN, on the same structures, differed from 23 barriers by a mean of 0.005 eV (0.5% of their mean size). The test of a top's order left 13 voids' barriers unchanged, 12 of them in metallic glasses. Three more, in trial cells of nitrides, gave no comparison, as the repeat found a lower start. No larger cell was tried.", "the_host": {"cells": "3 periodic cells with no surface, chosen from four or five for a low energy and no strong Bragg peak, though so small a cell can be partly ordered or demixed. Learned potentials quenched them from the melt (NEP89, under 1 GPa, at about 2 and 8 K/ps). The learned PET-MAD-S 1.6 annealed each briefly and kept whichever of 490 or more local disturbances, swaps of unlike atoms among them, lowered it, and r²SCAN relaxed it to about zero stress. Such a glass can still settle further, and a deposited film can be more porous, less pure or crystalline.", "atoms_in_a_cell": {"Pd": 80, "Si": 20}, "in_r²SCAN_without_spin": {"density_g_cm3": 10.2, "one_cell's_rough_bulk_modulus_GPa": 170, "states_at_the_Fermi_level_per_eV_and_atom": 0.42, "mean_Bader_charges_e": {"Pd": -0.27, "Si": 1.08}}}, "over_the_hops": {"on_Pd_sites": {"substitution_energy_eV": {"count": 4, "mean": {"r²SCAN": 2.0, "PBEsol": 1.84, "RPBE": 1.89}, "r²SCAN's_range": [1.93, 2.05], "r²SCAN's_standard_error": 0.03, "methods'_agreement_beyond_0.05_eV": {"on_each_member's_sign": {"agree": 4, "disagree": 0}, "on_each_pair's_order": {"agree": 3, "disagree": 0, "too_close_to_tell": 3}}}, "binding_to_the_vacancy_eV": {"count": 1, "mean": {"r²SCAN": -0.27, "PBEsol": -0.25, "RPBE": -0.3}, "methods'_agreement_beyond_0.05_eV": {"on_each_member's_sign": {"agree": 1, "disagree": 0}}}, "barrier_eV": {"count": 1, "mean": {"r²SCAN": 0.46, "PBEsol": 0.48, "RPBE": 0.5}, "methods'_agreement_beyond_0.05_eV": {"on_each_member's_sign": {"agree": 1, "disagree": 0}}}, "activation_over_the_host's_own_atom_eV": {"count": 1, "mean": {"r²SCAN": 0.29, "PBEsol": 0.37, "RPBE": 0.36}, "methods'_agreement_beyond_0.05_eV": {"on_each_member's_sign": {"agree": 1, "disagree": 0}}}}}, "hops": [{"hop": 1, "cell": 1, "between_sites_of": "Pd", "no_barrier": "Beside this guest, a host atom (Si) moved into the vacancy, so the guest doesn't make this hop.", "no_binding": "The vacancy didn't stay open beside this guest.", "substitution_energy_eV": {"r²SCAN": 1.98, "PBEsol": 1.73, "RPBE": 1.88}, "barrier_of_the_host's_own_atom_eV": {"r²SCAN": 0.18, "PBEsol": 0.19, "RPBE": 0.17}, "vacancy's_formation_energy_with_no_guest_eV": {"PBEsol": 1.27, "RPBE": 0.98}, "in_r²SCAN": {"with_no_vacancy": {"distance_from_the_site_Å": 0.1, "neighbours": {"Pd": {"count": 11, "shortest_Å": 2.62, "mean_Å": 2.81}, "Si": {"count": 1, "shortest_Å": 2.36, "mean_Å": 2.36}}, "charge_e": 0.19, "volume_Å³": 16.5, "moment_μB": 0.0}, "at_the_start": {"neighbours": {"Pd": {"count": 10, "shortest_Å": 2.65, "mean_Å": 2.9}, "Si": {"count": 2, "shortest_Å": 2.43, "mean_Å": 2.45}}, "charge_e": 0.14, "volume_Å³": 17.2, "moment_μB": 0.0, "atoms_near": "Si 2.22 -0.97 -0.15; Si -2.22 -0.83 -0.67; Pd -1.35 2.19 0.66; Pd 0.61 -1.96 1.71; Pd -0.88 0.21 2.52; Pd 0.37 2.08 -1.65; Pd -0.69 -0.46 -2.60; Pd -0.48 -2.63 -0.67; Pd 2.71 1.55 -0.25; Pd 2.31 0.24 2.11; Pd 2.17 0.00 -2.40; Pd -2.26 -2.02 1.38; Si -2.04 2.11 -1.64; Pd 1.03 3.18 1.22"}}}, {"hop": 2, "cell": 1, "between_sites_of": "Pd", "no_barrier": "Beside this guest, a host atom (Si) moved into the vacancy, so the guest doesn't make this hop.", "no_binding": "The vacancy didn't stay open beside this guest.", "substitution_energy_eV": {"r²SCAN": 1.93, "PBEsol": 1.72, "RPBE": 1.83}, "barrier_of_the_host's_own_atom_eV": {"r²SCAN": 0.32, "PBEsol": 0.11, "RPBE": 0.32}, "vacancy's_formation_energy_with_no_guest_eV": {"r²SCAN": 1.43, "PBEsol": 1.51, "RPBE": 1.29}, "in_r²SCAN": {"with_no_vacancy": {"distance_from_the_site_Å": 0.1, "neighbours": {"Pd": {"count": 11, "shortest_Å": 2.6, "mean_Å": 2.83}, "Si": {"count": 2, "shortest_Å": 2.51, "mean_Å": 2.62}}, "charge_e": 0.35, "volume_Å³": 16.1, "moment_μB": 0.0}, "at_the_start": {"neighbours": {"Pd": {"count": 11, "shortest_Å": 2.78, "mean_Å": 2.96}, "Si": {"count": 4, "shortest_Å": 2.44, "mean_Å": 2.59}}, "charge_e": 0.1, "volume_Å³": 16.8, "moment_μB": 0.0, "atoms_near": "Si -0.55 0.49 2.33; Si -0.11 0.80 -2.47; Si -2.40 0.88 0.59; Si 0.42 -2.64 -0.26; Pd 2.11 -0.33 -1.79; Pd 0.74 2.29 1.40; Pd -0.07 -1.93 2.04; Pd -1.34 2.31 -0.96; Pd -2.28 -0.25 -1.75; Pd 1.46 2.23 -1.24; Pd 2.39 -1.71 0.59; Pd -0.15 -1.74 -2.49; Pd -2.03 -2.35 -0.07; Pd 2.95 0.92 0.53; Pd 1.73 0.06 2.80"}}}, {"hop": 3, "cell": 2, "between_sites_of": "Pd", "no_barrier": "Beside this guest, a host atom (Si) moved into the vacancy, so the guest doesn't make this hop.", "no_binding": "The vacancy didn't stay open beside this guest.", "substitution_energy_eV": {"r²SCAN": 2.03, "PBEsol": 1.93, "RPBE": 1.9}, "barrier_of_the_host's_own_atom_eV": {"r²SCAN": 0.32, "PBEsol": 0.37, "RPBE": 0.31}, "vacancy's_formation_energy_with_no_guest_eV": {"r²SCAN": 1.72, "PBEsol": 1.92, "RPBE": 1.55}, "in_r²SCAN": {"with_no_vacancy": {"distance_from_the_site_Å": 0.1, "neighbours": {"Pd": {"count": 10, "shortest_Å": 2.6, "mean_Å": 2.8}, "Si": {"count": 3, "shortest_Å": 2.43, "mean_Å": 2.59}}, "charge_e": 0.2, "volume_Å³": 15.8, "moment_μB": 0.0}, "at_the_start": {"neighbours": {"Pd": {"count": 9, "shortest_Å": 2.59, "mean_Å": 2.84}, "Si": {"count": 3, "shortest_Å": 2.38, "mean_Å": 2.47}}, "charge_e": -0.02, "volume_Å³": 16.6, "moment_μB": 0.0, "atoms_near": "Si 1.59 -1.57 0.82; Si -0.96 -2.18 -0.78; Si -1.27 1.04 1.92; Pd 0.29 0.91 -2.41; Pd -2.13 -0.14 -1.58; Pd -2.29 -1.10 1.11; Pd 2.13 -1.00 -1.48; Pd 0.02 -0.94 2.69; Pd 0.55 2.65 1.08; Pd -1.83 2.33 -0.21; Pd 2.42 1.59 -0.74; Pd 2.28 0.57 1.93; Si 0.32 2.94 -1.27; Pd -0.28 -1.63 -3.13"}}}, {"hop": 4, "cell": 3, "between_sites_of": "Pd", "barrier_eV": {"r²SCAN": 0.46, "PBEsol": 0.48, "RPBE": 0.5}, "end_over_start_eV": {"r²SCAN": -0.4, "PBEsol": -0.5, "RPBE": -0.44}, "substitution_energy_eV": {"r²SCAN": 2.05, "PBEsol": 2.0, "RPBE": 1.94}, "binding_to_the_vacancy_eV": {"r²SCAN": -0.27, "PBEsol": -0.25, "RPBE": -0.3}, "activation_over_the_host's_own_atom_eV": {"r²SCAN": 0.29, "PBEsol": 0.37, "RPBE": 0.36}, "barrier_of_the_host's_own_atom_eV": {"r²SCAN": 0.45, "PBEsol": 0.36, "RPBE": 0.44}, "vacancy's_formation_energy_with_no_guest_eV": {"r²SCAN": 1.2, "PBEsol": 1.44, "RPBE": 1.07}, "log10_of_the_hop's_rate_per_s": {"100 °C": {"r²SCAN": 6.7, "PBEsol": 6.4, "RPBE": 6.1, "spread": 0.6}, "400 °C": {"r²SCAN": 9.7, "PBEsol": 9.6, "RPBE": 9.4, "spread": 0.3}}, "in_r²SCAN": {"with_no_vacancy": {"distance_from_the_site_Å": 0.1, "neighbours": {"Pd": {"count": 9, "shortest_Å": 2.74, "mean_Å": 2.81}, "Si": {"count": 3, "shortest_Å": 2.42, "mean_Å": 2.46}}, "charge_e": -0.07, "volume_Å³": 16.5, "moment_μB": 0.0}, "at_the_start": {"neighbours": {"Pd": {"count": 8, "shortest_Å": 2.7, "mean_Å": 2.82}, "Si": {"count": 3, "shortest_Å": 2.43, "mean_Å": 2.46}}, "charge_e": -0.04, "volume_Å³": 17.9, "moment_μB": 0.0}, "at_the_top": {"neighbours": {"Pd": {"count": 7, "shortest_Å": 2.61, "mean_Å": 2.94}, "Si": {"count": 3, "shortest_Å": 2.44, "mean_Å": 2.45}}, "charge_e": -0.07, "volume_Å³": 19.3, "moment_μB": 0.9, "cell's_moment_μB": 1.0, "moment's_size_in_each_method_μB": {"r²SCAN": 0.9, "PBEsol": 0.0, "RPBE": 0.5}, "atoms_near": "Si -0.02 1.96 -1.45; Si 2.13 -0.08 1.21; Si -1.69 0.99 1.52; Pd -2.06 -0.09 -1.60; Pd 0.27 0.08 2.70; Pd 0.75 0.08 -2.75; Pd -1.87 -1.50 1.71; Pd 2.44 1.55 -0.92; Pd 2.69 -1.22 -0.95; Pd 0.90 -2.47 2.05; Pd -2.03 2.74 -0.25; Pd -1.99 -2.67 -0.83; Si -0.84 -1.85 -2.78"}, "moving_most_across_the_top": "the guest", "at_the_end": {"neighbours": {"Pd": {"count": 9, "shortest_Å": 2.61, "mean_Å": 2.83}, "Si": {"count": 3, "shortest_Å": 2.46, "mean_Å": 2.52}}, "charge_e": 0.16, "volume_Å³": 16.4, "moment_μB": 0.0}, "jump_Å": 3.1, "neighbours_left_behind": 8, "other_atoms_that_moved_over_1_Å": ["Pd 2.0"], "band": [[0.0, 0.0], [1.2, 0.49], [1.8, 0.1], [1.8, -0.07], [2.4, -0.05], [2.9, -0.32], [3.1, -0.53]], "moved_with_spin": false, "rise_in_the_cell's_pressure_from_start_to_top_GPa": -0.34, "estimated_change_at_a_relaxed_volume_eV": {"barrier": -0.01}}, "notes_on_the_results": {"doubts": ["At the end, a host atom lies over 1 Å from its place in the hop of the host's own atom."]}}], "run_times": ["r²SCAN relaxations and elastic bands in our DFT code, for a hop into a vacancy, 4 runs (99 atoms): 26 to 36 s each on one H200.", "searches for lower electronic states, and single points in r²SCAN, PBEsol and RPBE, in our DFT code, 4 runs (99 atoms): 2,471 to 2,570 s each on 16 vCPUs (AMD EPYC, Intel Xeon).", "a search for paths on the learned potential PET-MAD-S 1.6, 4 runs (99 atoms): 524 to 848 s each on 4 vCPUs (AMD EPYC, Intel Xeon).", "r²SCAN relaxations and elastic bands in our DFT code, for a hop into a vacancy, 4 runs (99 atoms): 32 to 79 s each on one H100.", "searches for lower electronic states, and single points in r²SCAN, PBEsol and RPBE, in our DFT code, 9 runs (99 to 100 atoms): 33 to 118 s each on one H100.", "r²SCAN relaxations in our DFT code, of a guest on the host's site, 4 runs (100 atoms): 178 to 238 s each on 8 vCPUs (AMD EPYC 9755).", "r²SCAN relaxation of an element's crystal in our DFT code, 2 runs (1 to 2 atoms): 9 to 13 s each on 8 vCPUs (AMD EPYC).", "PBEsol relaxation of an element's crystal in our DFT code, 2 runs (1 to 2 atoms): 9 s each on 8 vCPUs (AMD EPYC).", "RPBE relaxation of an element's crystal in our DFT code, 2 runs (1 to 2 atoms): 8 to 10 s each on 8 vCPUs (AMD EPYC).", "searches for lower electronic states, and single points in r²SCAN, PBEsol and RPBE, in our DFT code, 2 runs (100 atoms): 31 to 34 s each on one H200."]}